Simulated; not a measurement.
{"formula": "Hf2RuIr", "space_group": "P4/mmm", "property": "relaxed structure and formation energy", "method": {"name": "r²SCAN", "program": "dft", "known_error": "On alloys and other crystals with few anions or none in our tests, it missed measured formation enthalpies by 0.05 eV per atom and volumes by 1.5% on average. Its competing phases and elements may have used any of our builds. Put on one zero, their energies agreed within 0.13 meV per atom in nine of ten, but about one magnetic run in fifty ended in another state."}, "notes": ["A learned potential took the relaxation's first steps, and DFT finished it. No distortion of lower symmetry was looked for, except any that an order of spins or orbitals brings, so the crystal may be unstable against one.", "The values with spin–orbit coupling rest on a further run, with no atom moved. All the others leave it out.", "The hull is built from a list of measured and predicted phases of these elements, in the same method. Most of those were relaxed by a learned potential and then loosely by DFT, which in a few left the potential's cell as it was.", "In our tests the cohesive energies of 22 transition metals missed by 0.4 eV per atom on average, and a compound carries its elements' errors in proportion.", "The states at the Fermi level are averaged over about 0.1 eV.", "The formation energy is relative to hcp Hf, hcp Ru and fcc Ir."], "structure": {"cell": {"a": 3.287, "c": 6.339}, "sites": [["Hf", "2g", 0, 0, 0.2499], ["Ru", "1c", 0.5, 0.5, 0], ["Ir", "1d", 0.5, 0.5, 0.5]], "relaxed_in": "r²SCAN", "before_relaxation": {"source": "a calculated one from the Alexandria database", "space_group": "P4/mmm", "cell": {"a": 3.27, "c": 6.485}, "sites": [["Hf", "2g", 0, 0, 0.2488], ["Ru", "1c", 0.5, 0.5, 0], ["Ir", "1d", 0.5, 0.5, 0.5]]}}, "values": {"formation_energy_eV_per_atom": -0.903, "energy_above_hull_meV_per_atom": 55, "cohesive_energy_eV_per_atom": 7.44, "band_gap_eV": 0.0, "states_at_fermi_level_per_eV_per_atom": 0.53, "unenhanced_sommerfeld_coefficient_mJ_per_K2_per_mol_of_atoms": 1.26, "density_g_per_cm3": 15.77, "volume_Å3_per_atom": 17.12, "magnetic_order": "none", "formation_energy_with_spin_orbit_eV_per_atom": -0.909, "band_gap_with_spin_orbit_eV": 0.0, "states_at_fermi_level_with_spin_orbit_per_eV_per_atom": 0.54, "dimensions_of_bonding": 3, "is_polar": false, "nearest_neighbours_Å": {"Hf–Ir": 2.81, "Hf–Ru": 2.81}, "neighbours": {"Hf": "4 Ru at 2.81 Å, 4 Ir at 2.81 Å and 6 Hf (2 at 3.17 and 4 at 3.29 Å)", "Ru": "8 Hf at 2.81 Å, 2 Ir at 3.17 Å and 4 Ru at 3.29 Å", "Ir": "8 Hf at 2.81 Å, 2 Ru at 3.17 Å and 4 Ir at 3.29 Å"}, "lowest_mixture_of_other_formulas": [{"formula": "HfIr", "space_group": "Cmcm", "share_of_atoms": 0.5, "formation_energy_eV_per_atom": -1.053, "structure_is_by_analogy": true}, {"formula": "HfRu", "space_group": "Pm-3m", "share_of_atoms": 0.5, "formation_energy_eV_per_atom": -0.864, "structure_is_from": "the Materials Project"}], "energy_above_that_mixture_meV_per_atom": 55}, "notes_on_the_results": {"notes": ["Another structure of this formula, one from the Materials Project in space group Fm-3m, lies 8 meV per atom above the crystal.", "No lower state came from starting with parallel or opposed spins. The first, coarse run had moments, which died in the relaxation."]}, "run_times": {"relaxation_and_ground_state": ["The learned potential PET-MAD, first guess at the structure, which DFT may not use (4 atoms): 12 s on 4 vCPUs (Intel Xeon).", "r²SCAN single point, 10 runs: from 7 s (4 atoms, 512 k-points, light settings) to 32 s (8 atoms, 256 k-points, spin-polarised, light settings) on 4 vCPUs, summing to 2.9 min.", "r²SCAN relaxation, 2 runs (4 atoms, 512 k-points, spin-polarised, 5 steps): 27 to 30 s each on 4 vCPUs (Intel Xeon).", "r²SCAN relaxation (4 atoms, 3,072 k-points, 6 steps): 7 s on 16 vCPUs (AMD EPYC).", "r²SCAN single point with band energies (4 atoms, 648 k-points, bands at 277 k-points): 19 s on 4 vCPUs (Intel Xeon).", "r²SCAN single point with density of states (4 atoms, 2,000 k-points): 25 s on 4 vCPUs (Intel Xeon).", "r²SCAN+SOC single point with density of states (4 atoms, 2,000 k-points): 11 s on 16 vCPUs (AMD EPYC).", "Together these used 24 vCPU-minutes."]}}